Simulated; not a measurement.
{"material": "amorphous Si oxynitride with 17% N", "nominal_atomic_percent": {"N": 11.02, "O": 53.81, "Si": 35.17}, "how_its_cells_were_made": "The learned potential PET-MAD-S 1.6 cooled 6 melts of about 100 atoms (starting temperature 3800 to 4500 K) at 84 to 99 K/ps, with its pressure corrected to DFT's, to 45% of their starting temperature, and then to 300 K in a few ps. VASP, in r²SCAN+rVV10 without spin, then relaxed each glass's atoms and volume at 0 K. Springs kept the hot anions from pairing. So fast a quench leaves more disorder than a real glass has, and the composition may really crystallise or unmix.", "cell": "Number 2 of 6. One cell's values scatter about the glass's.", "atoms_in_the_cell": {"N": 10, "O": 53, "Si": 34}, "structure": {"method": "A learned potential's quench, last relaxed in r²SCAN+rVV10 by our DFT code.", "cubic_cell_side_angstrom": 10.92, "positions_angstrom": {"N": [[2.97, 9.87, 4.67], [10.52, 0.41, 9.45], [2.04, 0.4, 10.8], [7.15, 5.17, 0.56], [7.34, 6.88, 4.45], [2.24, 1.33, 4.2], [1.3, 4.27, 3.84], [8.45, 2.79, 5.37], [1.43, 2.5, 1.76], [3.16, 6.84, 0.31]], "O": [[9.43, 2.82, 7.89], [10.68, 10.69, 1.21], [7.64, 2.75, 9.99], [3.68, 2.83, 0.12], [0.24, 10.13, 4.55], [5.54, 6.5, 6.42], [3.76, 3.21, 3.36], [7.93, 7.89, 10.77], [0.65, 8.38, 6.62], [9.97, 5.84, 3.86], [8.13, 0.68, 8.3], [6.53, 9.94, 9.7], [7.32, 1.58, 3.26], [6.8, 2.73, 7.53], [7.41, 9.8, 3.91], [10.09, 10.55, 6.83], [4.99, 8.06, 4.39], [4.83, 5.44, 4.16], [4.05, 1.07, 6.28], [1.35, 2.54, 9.87], [10.57, 4.49, 1.66], [8.97, 9.27, 8.89], [10.35, 6.57, 8.14], [4.29, 9.11, 10.6], [8.42, 10.64, 0.16], [9.06, 5.07, 6.56], [5.62, 3.22, 5.25], [1.17, 8.64, 0.52], [4.35, 10.65, 8.46], [7.91, 4.34, 3.28], [9.3, 8.52, 5.29], [5.28, 8.15, 8.35], [7.75, 7.1, 7.77], [9.85, 2.12, 0.51], [5.03, 10.89, 3.86], [3.87, 8.76, 2.18], [4.0, 2.39, 8.49], [3.08, 4.75, 9.3], [2.05, 7.0, 8.44], [0.97, 6.07, 10.6], [3.06, 4.03, 5.74], [1.22, 5.9, 6.19], [1.87, 10.32, 2.38], [9.84, 2.45, 3.07], [5.82, 7.45, 1.21], [0.27, 3.47, 6.13], [1.08, 6.63, 2.33], [6.79, 8.84, 6.22], [5.58, 4.21, 9.54], [1.99, 0.74, 7.97], [8.21, 4.98, 9.02], [6.66, 0.84, 5.64], [8.35, 6.87, 2.12]], "Si": [[4.36, 7.95, 0.81], [2.16, 2.84, 3.28], [0.28, 5.33, 2.92], [2.23, 2.11, 0.29], [1.46, 4.44, 5.55], [7.3, 6.75, 0.86], [1.61, 10.64, 3.91], [10.55, 9.36, 5.84], [9.8, 0.54, 0.11], [1.19, 0.98, 9.37], [4.32, 3.99, 4.68], [9.59, 3.54, 6.45], [4.14, 3.56, 9.62], [6.85, 2.44, 5.96], [10.63, 2.88, 1.7], [5.68, 6.64, 4.81], [7.73, 8.51, 4.92], [9.45, 10.68, 8.29], [3.6, 1.0, 7.84], [3.63, 0.53, 4.85], [6.72, 0.32, 4.12], [6.34, 7.64, 7.26], [0.82, 6.95, 7.37], [8.86, 5.94, 7.93], [1.52, 7.09, 0.84], [4.16, 9.2, 3.68], [8.38, 5.92, 3.42], [8.02, 2.28, 8.51], [2.42, 6.13, 9.79], [7.14, 4.34, 10.11], [8.39, 2.83, 3.67], [1.27, 10.2, 0.91], [7.95, 9.36, 10.16], [5.08, 9.48, 9.27]]}}, "density": {"method": "The volume that VASP's r²SCAN+rVV10 gave after the learned potential's quench.", "known_error": "It was 4% from the measured density (root mean square) in 45 oxide glasses and dense films.", "g_per_cm3": 2.48}, "thermal_conductivity": {"method": "Calculated by the harmonic theory of Allen and Feldman, in r²SCAN+rVV10 without spin, by our plane-wave PAW DFT code. That relaxed the cell's atoms again at its volume, to 0.003 eV/Å, and found its force constants by perturbation theory, at 500 eV and Γ. They were interpolated to 4×4×4 wavevectors, with the long-ranged forces of the Born charges. A mode's diffusivity sums its couplings to the others by the heat flux, and we gave that sum's delta function a Gaussian's standard deviation of 1.6 meV, which is four spacings of the lower half of the modes. The modes have Bose–Einstein statistics, and the structure is frozen at every temperature. Anharmonicity, the long free paths of sound waves, any electrons' heat and a film's interfaces are left out.", "known_error": "It usually reads low, and it failed its check on films. For about 55 bulk oxide glasses at room temperature, it gave a median 0.8 of the measured value, and 0.65 to 1.1 for eight in ten. About a quarter of those were measured as diffusivities, which we multiplied by our own heat capacities. For 19 oxide and nitride films the median was 0.8 too, but that range was 0.5 to 1.6, and it predicted the changes between one laboratory's films no better than assuming none. In–Zn and In–Ga–Zn oxides read 0.45 to 0.75, and no oxide of Hf or Zr could be checked. Other temperatures are nearly unchecked, and the cold values can be much lower still, as Si₃N₄'s was at 100 K.", "at_300_k_w_per_m_k": 1.03, "along_x_y_and_z_at_300_k_w_per_m_k": [1.09, 1.07, 0.931], "by_temperature_w_per_m_k": {"100 K": 0.465, "150 K": 0.678, "200 K": 0.831, "250 K": 0.943, "300 K": 1.03, "400 K": 1.15, "500 K": 1.22, "600 K": 1.27}}, "dielectric_response": {"method": "Perturbation theory in r²SCAN+rVV10 by our DFT code, on a shifted 2×2×2 mesh, with the ions' part from the harmonic modes at Γ. One soft mode can dominate that part in a cell.", "known_error": "These weren't themselves checked against measurements. In 356 oxide cells both constants were a median 2% above those of a method in VASP, whose static constant erred by about 25% against measured oxides. That one was 1.6 to 1.8 times too high for five of nine films with much La or Zr, and only 0.4 to 0.6 of the four highest measured constants, those of Nb₂O₅, SrTa₂O₆, LaLuO₃ and a bismuth borate.", "electronic_dielectric_constant": 2.47, "static_dielectric_constant": 4.59, "mean_born_charges_e": {"N": -1.96, "O": -1.69, "Si": 3.2}}, "run_times": ["r²SCAN+rVV10 relaxation, perturbation theory with a field and Allen–Feldman sums in our DFT code (97 atoms): 360 s on 16 vCPUs (AMD EPYC)."]}